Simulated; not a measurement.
{"formula": "Rb2MgZn3F12", "space_group": "R-3m", "property": "band gap", "method": {"name": "HSE06, without phonons or spin–orbit coupling", "program": "dft", "known_error": "In our tests HSE06 and r²SCAN disagreed on which magnets are half-metals, as on Co₂MnSi and Co₂FeSi, and we have no test of one spin's gap against measurement."}, "notes": ["HSE06 exaggerates a metal's splitting of the spins, and can make a half-metal of one that really has no such gap, or no moments.", "The calculation keeps the crystal's symmetry, so it could miss a gap that needs orbitals or charges to order, or atoms to pair.", "The remaining notes are on the crystal's structure and ground state.", "Without a U, r²SCAN can turn an insulating oxide or halide with moments into a metal.", "r²SCAN can give a metal moments that are too large, or that the real one lacks, and can choose the wrong order."], "values": {"band_gap_eV": 0.0, "gap_of_one_spin_eV": 8.01, "sizes_of_the_largest_moments_within_atomic_spheres_μB": {"Zn": 0.2, "F": 0.14}}, "structure": {"cell": {"a": 7.278, "c": 17.385}, "sites": [["Rb", "6c", 0, 0, 0.3724], ["Mg", "3a", 0, 0, 0], ["Zn", "9d", 0.5, 0, 0.5], ["F", "18h", 0.1306, 0.8694, 0.1893], ["F", "18h", 0.1329, 0.8671, 0.9405]], "relaxed_in": "r²SCAN", "starting_structure": "a calculated one from the Alexandria database"}, "ground_state": {"method": "r²SCAN", "program": "dft", "energy_above_hull_meV_per_atom": 14, "band_gap_eV": 0.0, "magnetic_order": "ferromagnetic"}, "notes_on_the_results": {"notes": ["It is a half-metal in HSE06: the majority spin has a gap of 8.01 eV, with the Fermi level about 1.0 eV above the gap's lower edge.", "In r²SCAN it is a half-metal too.", "The remaining notes are on the crystal's structure and ground state.", "The ground state's Fermi level lies about 0.5 eV below a gap of about 5.7 eV, with 2 holes between them for every 18 atoms."]}, "run_times": {"this_property": ["HSE06 single point with band energies (18 atoms, 4×4×4 k-mesh, bands at 5 k-points, spin-polarised): 1.9 min on 16 vCPUs (Intel Xeon)."]}}